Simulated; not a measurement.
{"material": "A free film of polar orthorhombic (Pmn2₁) HfO2 with (011) faces, 5 layers of cations thick, at -3% biaxial strain, bare", "series": ["A free film of polar orthorhombic (Pmn2₁) HfO2 with (011) faces, 5 layers of cations thick, bare. What changes is the strain.", "A free film of HfO2 with faces that come from the fluorite cube's {111}, 5 layers of cations thick, at -3% biaxial strain, bare. What changes is the phase and its face."], "method": "Plane-wave PAW DFT in VASP 6.6.1, with static nuclei and a 600 eV cutoff, on a neutral periodic film of Hf20O40 with 14 Å of vacuum and a dipole correction. It was cut from the crystal's r²SCAN+rVV10 structure (indexed on a cell of 3.406, 5.131 and 3.787 Å at 90.0°, 90.0° and 90.0°), with a face of 6.607 × 7.013 Å at 61.9°. Energies are on a 1×2 k-mesh that is shifted off Γ. Levels are on a 2×2 one with Γ, which can miss a band's edge, and so are HSE06's energies, as differences from r²SCAN+rVV10's. One-shot HSE06 is HSE06's energy and levels on r²SCAN+rVV10's orbitals, without self-consistency. There is no vibrational energy, substrate or electrode. The learned potential PET-MAD, with an electrostatic term of ours, relaxed 464 arrangements of a face on 1 cut between the layers of cations, with the inside held, and then 29 whole films. It also relaxed 4 starts made from the forms that like films take at another thickness or strain, in a smaller cell or in a like compound. This film comes from such a start. With steps from PET-MAD, r²SCAN+rVV10 relaxed 7 structures, and this is the lowest. The others ended +2.02, +2.02, +2.02, +2.02, +2.02 and +2.02 eV from it. One that only DFT keeps may have little or no barrier against leaving its phase. No larger cell was searched, and no other phase unless this film or a like one fell into it. Every atom was free, with no symmetry. The other functionals' values are single points on that structure and on its crystal's. By our own marks, a film keeps its phase if at most a twentieth of its middle layers' bonds break, as few are new, and as vectors they lie within 0.35 Å of the crystal's on average. A bond that moves by over 1.2 Å counts as broken.", "known_errors": ["r²SCAN+rVV10's bare surface energies, as means over Wulff shapes, against 17 measured on oxides, nearly all by calorimetry on powders: 28% off on average (our mark is 25%), and 7 are too large in size; the changes between them are 79% off (mark 50%), and 37 of 49 go the right way. This missed our marks. The measurements disagree too: monoclinic ZrO2 has 3.45 J/m² by its heat of solution (Radha et al., 2009), and 1.93 by that of adsorbing water (Drazin and Castro, 2015).", "r²SCAN+rVV10's shifts of the outer atoms, against 18 from diffraction on TiO2, Al2O3, MgO and ZnO: 64% off on average (our mark is 40%), and 12 are too large in size; 16 of 18 have the right sign. This missed our marks.", "The crystals' ionisation energies in HSE06, one-shot or self-consistent, against 9 from photoemission on oxides and GaN: 7% off on average (our mark is 10%), and 3 are too large in size; the changes between them are 71% off (mark 50%), and 24 of 27 go the right way. This missed our marks.", "A search with twice the effort, from another seed, found a lower form, by over 0.02 J/m², in 0 of 40 bare films that keep their phase. The largest gain was 0.00 J/m², or 0% of their mean surface energy.", "The records give the forms so found, but a film with no such start may have missed as much.", "In PBEsol, Quantum ESPRESSO's energies for each area differ from VASP's by 1.1% on average, in 82 of our bare films.", "On average over the 348 of our bare HfO2 films that had both, one-shot HSE06 differs from self-consistent HSE06 by 0.3% in the energy for each area, +0.05 eV (+0.6%) in the ionisation energy and +0.13 eV (+2.5%) in the gap.", "Another code, our DFT code, with its own PAW files, puts the polar, antipolar and tetragonal crystals' r²SCAN+rVV10 energies over the monoclinic's within 2.1 meV per cation of VASP's, and within 3.5%."], "doubts": ["Some of these results are doubtful; see the notes after them."], "thickness_at_the_crystal's_density_nm": 1.57, "r²SCAN+rVV10_phase": "Of the 50 bonds that its middle has as cut, it has broken 4, and it has made 3 new. As vectors they lie 0.63 Å from the crystal's. The coordination there is 6.7. So it has left its phase, as it was cut. Of the compound's crystals that we calculated, each turned and strained to fit, the nearest to its middle is monoclinic (P2₁/c), with the atoms a root-mean-square 0.23 Å off, and the next is tetragonal (P4₂/nmc), at 0.32 Å. That is no close fit.", "energies": {"about": "The film's energy over that of its crystal under the same strain, for the area of its two faces, so it's their mean.", "excess_energy_J_per_m2": {"r²SCAN+rVV10": 1.098, "r²SCAN": 0.789, "PBEsol": 0.763, "LDA": 1.074, "one-shot HSE06": 0.606, "spread_as_percent_of_the_main_value": 45}, "the_compound's_usual_phase": "monoclinic (P2₁/c)", "the_film's_energy_over_that_phase's_crystal_meV_per_cation": {"r²SCAN+rVV10": 472.8, "r²SCAN": 420.4, "PBEsol": 387.0, "LDA": 412.6, "one-shot HSE06": 377.8}, "its_own_crystal's_part_of_that_meV_per_cation": {"r²SCAN+rVV10": 192.7, "r²SCAN": 219.2, "PBEsol": 192.5, "LDA": 138.7, "one-shot HSE06": 223.0}}, "r²SCAN+rVV10_stress": {"about": "The film's stress beyond its crystal's, as the mean of its two faces. It's positive where a face would shrink, and x is along the cell's first axis.", "excess_stress_N_per_m": {"xx": 5.81, "yy": 3.91, "xy": -1.44}, "the_crystal's_own_GPa": {"xx": -12.44, "yy": -16.5, "xy": -0.01}}, "r²SCAN+rVV10_polarisation": {"the_crystal's_bound_charge_by_formal_charges": "1.46 e on each face of the cell (57 μC/cm²), positive on the top"}, "levels_eV": {"the_top's_vacuum_over_the_bottom's": {"r²SCAN+rVV10": 0.0, "r²SCAN": 0.0, "PBEsol": 0.0, "LDA": 0.0}, "about_the_edges": "Against the vacuum beside each face. The film's own edges are its last filled and first empty levels, wherever in the film they lie.", "the_film's_own_edges": {"r²SCAN+rVV10": {"top": {"ionisation_energy": 7.24, "electron_affinity": 2.75}, "bottom": {"ionisation_energy": 7.24, "electron_affinity": 2.75}, "gap": 4.49}, "one-shot HSE06": {"top": {"ionisation_energy": 7.99, "electron_affinity": 2.25}, "bottom": {"ionisation_energy": 7.99, "electron_affinity": 2.25}, "gap": 5.74}}}, "r²SCAN+rVV10_structure": {"about": "Coordinations are Hoppe's effective ones, with their weighted bond lengths. An anion's charge is Bader's, with its hydrogens'. A face's anions are those down to 1.2 Å under its outer layer of cations.", "space_group_within_0.05_A": "P-1", "its_cut_leaves_two_like_faces": false, "the_crystal": {"coordination": 6.8, "bond_A": 2.108, "bader_charge_e": 2.65, "anions": ["4 O on 3 cations at 2.06 Å, -1.30 e", "4 O on 4 cations at 2.16 Å, -1.34 e"]}, "layers_of_cations_from_the_top": {"coordination": [6.0, 6.7, 6.7, 6.7, 6.0], "bond_A": [2.096, 2.102, 2.101, 2.102, 2.096], "bader_charge_e": [2.62, 2.65, 2.64, 2.65, 2.62]}, "spacings_between_them_A": [3.223, 3.242, 3.242, 3.223], "their_changes_from_the_crystal's_percent": [2.9, 3.5, 3.5, 2.9], "each_face's_anions_and_any_foreign_ones_inside": {"top": ["1 O on 2 cations at 1.97 Å, -1.22 e", "5 O on 3 cations at 2.10 Å, -1.32 e", "2 O on 4 cations at 2.17 Å, -1.35 e"], "bottom": ["1 O on 2 cations at 1.97 Å, -1.22 e", "5 O on 3 cations at 2.10 Å, -1.32 e", "2 O on 4 cations at 2.17 Å, -1.35 e"]}, "cell_A": [[6.607, 0.0, 0.0], [3.304, 6.186, 0.0], [0.0, 0.0, 29.4]], "fractional_positions": {"O": "0.0620 0.2593 0.7618; 0.5582 0.3583 0.7491; 0.5312 0.8572 0.7476; 0.0454 0.8864 0.7374; 0.1734 0.5107 0.7110; 0.7309 0.5377 0.6931; 0.6642 0.0594 0.6881; 0.2024 0.1112 0.6801; 0.3592 0.6587 0.6513; 0.8990 0.7277 0.6403; 0.8345 0.2395 0.6367; 0.3786 0.2785 0.6177; 0.5042 0.8877 0.6038; 0.0559 0.9237 0.5838; 0.9835 0.4386 0.5802; 0.5198 0.5091 0.5690; 0.6875 0.0373 0.5413; 0.2255 0.1101 0.5299; 0.1533 0.6227 0.5262; 0.7071 0.6594 0.5072; 0.8269 0.2712 0.4928; 0.3808 0.3079 0.4738; 0.3085 0.8205 0.4701; 0.8466 0.8933 0.4587; 0.0143 0.4215 0.4310; 0.5506 0.4921 0.4198; 0.4781 0.0069 0.4162; 0.0299 0.0430 0.3962; 0.1555 0.6521 0.3823; 0.6996 0.6912 0.3633; 0.6351 0.2029 0.3597; 0.1749 0.2719 0.3487; 0.3316 0.8195 0.3199; 0.8700 0.8712 0.3118; 0.8032 0.3929 0.3069; 0.3607 0.4199 0.2890; 0.4887 0.0441 0.2626; 0.0029 0.0734 0.2524; 0.9760 0.5722 0.2509; 0.4721 0.6712 0.2382", "Hf": "0.3536 0.1968 0.7317; 0.3822 0.6588 0.7200; 0.8807 0.2055 0.7149; 0.8438 0.7542 0.7130; 0.6840 0.5754 0.6213; 0.7064 0.0406 0.6114; 0.1767 0.1280 0.6102; 0.1985 0.5853 0.5982; 0.0083 0.9627 0.5115; 0.0330 0.4168 0.5008; 0.5010 0.5138 0.4992; 0.5258 0.9679 0.4885; 0.3355 0.3453 0.4018; 0.3574 0.8026 0.3898; 0.8277 0.8901 0.3886; 0.8500 0.3553 0.3787; 0.6903 0.1764 0.2870; 0.6534 0.7251 0.2851; 0.1519 0.2717 0.2800; 0.1805 0.7338 0.2683"}}, "notes_on_the_results": {"doubts": ["This film has left the phase that it was cut from, so its values are those of the lowest form that was found, and its energy for each area isn't that phase's surface energy. "]}, "run_times": ["a crystal's r²SCAN+rVV10 relaxation in VASP, with steps from PET-MAD, 7 runs (12 atoms): 264 to 559 s each on 8 vCPUs (AMD EPYC, Intel Xeon).", "a search of the faces with the learned potential PET-MAD, 2 runs (60 atoms): 506 to 859 s each on 16 vCPUs (AMD EPYC).", "a film's relaxation in VASP, with steps from PET-MAD, with no result: 6,621 s on 16 vCPUs (Intel Xeon).", "a film's r²SCAN+rVV10 relaxation in VASP, with steps from PET-MAD, 11 runs (60 atoms): 537 to 9,303 s each on 16 vCPUs (AMD EPYC, Intel Xeon).", "relaxations with the learned potential PET-MAD (60 atoms): 59 s on 8 vCPUs (Intel Xeon).", "a film's single points in VASP, in r²SCAN+rVV10, r²SCAN, PBEsol and the LDA, with Bader's charges by critic2 (60 atoms): 745 s on 16 vCPUs (Intel Xeon).", "a film's one-shot HSE06 single point in VASP, after one in r²SCAN+rVV10 (60 atoms): 1,156 s on 16 vCPUs (AMD EPYC).", "a crystal's single points in VASP, in r²SCAN+rVV10, r²SCAN, PBEsol and the LDA, with Bader's charges by critic2, 3 runs (12 atoms): 158 to 302 s each on 8 vCPUs (AMD EPYC, Intel Xeon).", "a crystal's one-shot HSE06 single point in VASP, after one in r²SCAN+rVV10, 4 runs (12 atoms): 135 to 215 s each on 8 vCPUs (AMD EPYC, Intel Xeon).", "a crystal's r²SCAN+rVV10 relaxation in VASP, with steps from PET-MAD, 3 runs (12 to 24 atoms): 415 to 482 s each on 16 vCPUs (AMD EPYC).", "a crystal's single points in VASP, in r²SCAN+rVV10, r²SCAN, PBEsol and the LDA, with Bader's charges by critic2 (12 atoms): 176 s on 16 vCPUs (AMD EPYC)."]}